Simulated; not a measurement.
{"formula": "Hg2CdSeS2", "space_group": "Cmc2_1", "property": "dielectric response", "method": {"name": "r²SCAN perturbation theory for the field, and r²SCAN+rVV10 finite displacements for the vibrations, at 0 K", "program": "dft", "known_error": "In our tests against measurements, in r²SCAN, electronic permittivities were typically 5% off (81 crystals)."}, "notes": ["The values leave out spin–orbit coupling."], "caution": "Some of these results are doubtful; see the notes after them.", "values": {"static_permittivity": null, "electronic_permittivity": null, "ionic_permittivity": null, "refractive_index": null, "principal_refractive_indices": null, "birefringence": null, "reflectance_below_the_gap": null, "electronic_polarisability_Å3_per_formula_unit": null, "static_permittivity_tensor": null, "electronic_permittivity_tensor": null, "born_charges_e": null, "infrared_active_frequencies_cm-1": null, "permittivity_that_each_adds": null, "other_optical_frequencies_cm-1": null, "highest_polar_longitudinal_frequency_cm-1": null}, "structure": {"cell": {"a": 12.642, "b": 7.3, "c": 6.891}, "sites": [["Hg", "8b", 0.1714, 0.1621, 0], ["Cd", "4a", 0, 0.3235, 0.4831], ["Se", "4a", 0, 0.3321, 0.8667], ["S", "8b", 0.1674, 0.1657, 0.371]], "relaxed_in": "r²SCAN+rVV10", "starting_structure": "a calculated one from the Alexandria database"}, "ground_state": {"method": "r²SCAN+rVV10", "program": "dft", "energy_above_hull_meV_per_atom": 43, "magnetic_order": "none"}, "notes_on_the_results": {"notes": ["The numbers that follow are only as calculated, and are too unsure to count as results. In r²SCAN+rVV10 the least direct gap is only 0.25 eV, under our limit of 0.3 eV, below which the response to a field may not be converged.", "Electronic permittivity ε∞, with the ions held: 8.84 along a, 8.99 along b and 8.91 along c, with a mean of 8.91. Well below the gap and above the vibrations, the mean gives a refractive index of 2.986, and the birefringence is 0.026. The least direct gap is only 0.25 eV in r²SCAN+rVV10, whose gaps are usually too narrow, so the electronic permittivity and the figures that grow with it may be too large. In our tests r²SCAN's ε∞ was 7% above measurement in GaAs, but 29% in Cu₂O, whose band edge has d states.", "Born charges in e, as means over directions: Hg +2.75, Cd +2.28, Se −2.38, S −2.71. For a shift and a field along c they are +2.82, +2.37, −2.40 and −2.81.", "Static permittivity, with the ions free and the cell held: 17.5 along a, 15.6 along b and 16.7 along c, with a mean of 16.6. Of the 7.68 that the ions add to the mean permittivity, 1.23 comes from the vibration at 165 cm⁻¹ (kinetic energy 54% Se, 31% Cd and 11% S), 1.19 from that at 159 cm⁻¹ (64% Se and 22% Cd) and 1.18 from that at 154 cm⁻¹ (71% Se, 12% Hg and 12% Cd). The lowest vibration that adds 0.1 or more is at 35 cm⁻¹ (64% Hg and 27% Cd), and adds 0.93. The polar vibrations' mean frequency, weighted by what each adds and taken over inverse squares, is 77 cm⁻¹.", "Optical vibrations at Γ, without the longitudinal shift, run from 21 to 285 cm⁻¹, and number 33. The lowest optical vibration's kinetic energy is 80% Hg, and the highest one's 92% S. With the field that a long polar wave brings, the highest frequency in any direction is 291 cm⁻¹.", "The remaining notes are on the crystal's structure and ground state.", "In r²SCAN+rVV10, a gap as narrow as this crystal's is often half the real one, or less."]}, "run_times": {"this_property": ["r²SCAN+rVV10 finite-difference Γ-point phonons with their ground state (12 atoms, 120 k-points): 4.2 min on 16 vCPUs (AMD EPYC).", "r²SCAN DFPT permittivity and Born charges with their ground state (12 atoms, 120 k-points, further k-points of its own for the field's response): 14 min on 4 vCPUs (Intel Xeon 6975P-C).", "Together these used 2.0 vCPU-hours."]}}